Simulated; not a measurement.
{"material": "Cu(001) on C(111) (diamond structure)", "family": "metal films on covalent crystals", "design": {"metal": "Cu(001)", "substrate": "diamond(111)"}, "interface": "Cu(001) on C(111) (diamond structure)", "metal_structure": "fcc", "model": "A clean film on a clean face, at 0 K. It is strained to a common cell with at least six of its atoms to a layer, and never to a smaller one or a multiple of that, even where the two lattices match, so it usually meets the face at many different sites. The work of adhesion is the work to part them, or twice the metal's surface energy if that is less. The contact angle follows from it by the Young–Dupré equation.", "method": "r²SCAN+rVV10 with PAW at 450 eV, in the DFT code. The learned potential PET-MAD searched for the face's reconstruction and the film's placing, and DFT relaxed the lowest that it found, with the ceramic's lower half held and the film's outer layers rigid. There is no dipole correction. The ceramic's surface energy is for a slab 32 Å thick, with four times the layers of the one under the film and all its atoms free, by r²SCAN+rVV10, with its own PAW datasets and a smooth cutoff centred on 450 eV, with a dipole correction and 0.05 eV of smearing. A slab half as thick gives the same within 1%. Each material's crystal, the ceramic's surface energy, the metal's and an insulator's band edges were calculated once beforehand, and aren't among this design's timed runs. The crystals and edges are from the DFT code, and a surface energy whose method isn't given above is from the DFT code.", "check_against_measurements": {"summary": "This method failed its check. The work of adhesion was compared with published wetting, mostly read at second hand. Nearly all is of liquid drops, whose works were divided by 0.78, the median ratio of the liquids' measured tensions to the calculated surface energies. On 27 pairs, changes were 0.65 J/m² off, where 0.45 was allowed and predicting none gives 0.61, and the values were 0.7 J/m² too high on average, perhaps because the measured faces were oxidised. Changes of metal on one crystal were 0.44 off, against 0.70, and changes of crystal 0.92, against 0.36. The angle was not scored, and the height and the barrier are unchecked. Only six of the listed crystals were compared, and no film of Sb, Bi or a compound.", "properties": {}}, "caution": "Some of these results are doubtful; see the notes after them.", "work_of_adhesion_J_per_m2": 1.43, "work_to_part_J_per_m2": 1.43, "work_to_part_before_sides_relax_J_per_m2": 1.77, "work_to_part_by_PET_MAD_J_per_m2": 0.96, "given_back_as_sides_relax_J_per_m2": {"film": 0.04, "ceramic": 0.3}, "contact_angle_degrees": 107, "metal_surface_energy_J_per_m2": 2.02, "ceramic_surface_energy_mean_of_both_faces_J_per_m2": 4.15, "first_layer_above_highest_ceramic_atom_angstrom": 1.95, "first_layer_to_nearest_ceramic_atom": {"Cu–C": {"least_angstrom": 2.07, "mean_angstrom": 2.3, "film_atoms": 10, "film_atoms_near_the_least": 7, "near_means_within_angstrom": 0.35}}, "in_the_top_angstrom_of_a_cell_of_the_bare_face": "4 C", "area_angstrom2": 65.8, "film_principal_strains": [0.0384, -0.0008], "angle_as_laid_between_film_shortest_in_plane_bond_and_face_shortest_repeat_degrees": 30.0, "k_mesh": [5, 2, 1], "electron_barrier_with_HSE06_edges_eV": 3.77, "ceramic_HSE06_gap_on_its_mesh_eV": 5.34, "barrier_range_over_the_middle_atoms_eV": 0.32, "barrier_definition": "The bulk's HSE06 conduction edge, lined up on the electrostatic potential at the slab's middle atoms, less the slab's r²SCAN+rVV10 Fermi level. The range is the span of those atoms' line-ups. That span is between single sites of a thin, relaxed slab, and isn't the mean's error. In 173 test designs the innermost atoms alone moved the mean by at most about 0.25 eV.", "bulk_HSE06_and_r2SCAN_edges_seconds_on_16_CPUs": 7, "structure_relaxed_by_PET_MAD": {"cell_angstrom": [[5.032, 0.0, 0.0], [2.516, 13.073, 0.0], [0.0, 0.0, 25.505]], "elements": ["C", "C", "C", "C", "C", "C", "C", "C", "C", "C", "C", "C", "C", "C", "C", "C", "C", "C", "C", "C", "C", "C", "C", "C", "C", "C", "C", "C", "C", "C", "C", "C", "C", "C", "C", "C", "C", "C", "C", "C", "C", "C", "C", "C", "C", "C", "C", "C", "C", "C", "C", "C", "C", "C", "C", "C", "C", "C", "C", "C", "C", "C", "C", "C", "C", "C", "C", "C", "C", "C", "C", "C", "C", "C", "C", "C", "C", "C", "C", "C", "C", "C", "C", "C", "C", "C", "C", "C", "C", "C", "C", "C", "C", "C", "C", "C", "Cu", "Cu", "Cu", "Cu", "Cu", "Cu", "Cu", "Cu", "Cu", "Cu", "Cu", "Cu", "Cu", "Cu", "Cu", "Cu", "Cu", "Cu", "Cu", "Cu", "Cu", "Cu", "Cu", "Cu", "Cu", "Cu", "Cu", "Cu", "Cu", "Cu", "Cu", "Cu", "Cu", "Cu", "Cu", "Cu", "Cu", "Cu", "Cu", "Cu"], "positions_angstrom": [[3.088, 1.123, 5.502], [4.346, 3.302, 5.502], [5.604, 5.48, 5.502], [1.83, 7.659, 5.502], [3.088, 9.838, 5.502], [4.346, 12.017, 5.502], [0.668, 1.068, 6.195], [1.926, 3.247, 6.195], [3.184, 5.425, 6.195], [4.442, 7.604, 6.195], [5.7, 9.783, 6.195], [6.958, 11.962, 6.195], [1.863, 0.378, 5.5], [3.121, 2.557, 5.5], [4.379, 4.736, 5.5], [5.637, 6.915, 5.5], [1.863, 9.094, 5.5], [3.121, 11.272, 5.5], [4.274, 0.439, 6.2], [5.532, 2.618, 6.2], [1.758, 4.796, 6.2], [3.016, 6.975, 6.2], [4.274, 9.154, 6.2], [5.532, 11.333, 6.2], [1.195, 0.762, 7.734], [2.453, 2.941, 7.734], [3.711, 5.12, 7.734], [4.969, 7.299, 7.734], [6.227, 9.478, 7.734], [2.453, 11.657, 7.734], [3.811, 0.705, 7.754], [5.069, 2.884, 7.754], [1.295, 5.063, 7.754], [2.553, 7.242, 7.754], [3.811, 9.421, 7.754], [5.069, 11.6, 7.754], [0.0, 0.0, 8.259], [1.258, 2.179, 8.259], [2.516, 4.358, 8.259], [3.774, 6.537, 8.259], [5.032, 8.715, 8.259], [6.29, 10.894, 8.259], [2.516, 0.0, 8.259], [3.774, 2.179, 8.259], [5.032, 4.358, 8.259], [1.258, 6.537, 8.259], [2.516, 8.715, 8.259], [3.774, 10.894, 8.259], [-0.006, 0.003, 9.911], [1.254, 2.181, 9.915], [2.513, 4.36, 9.918], [3.773, 6.538, 9.914], [5.03, 8.718, 9.911], [6.286, 10.896, 9.91], [2.506, 0.006, 9.743], [3.765, 2.185, 9.745], [5.025, 4.362, 9.746], [1.252, 6.541, 9.744], [2.509, 8.72, 9.742], [3.765, 10.9, 9.742], [2.566, 1.423, 10.319], [3.825, 3.603, 10.321], [5.086, 5.779, 10.318], [6.343, 7.96, 10.312], [2.567, 10.137, 10.314], [3.821, 12.319, 10.311], [4.981, 1.483, 10.343], [1.21, 3.659, 10.347], [2.469, 5.84, 10.344], [3.729, 8.017, 10.337], [4.982, 10.198, 10.339], [6.238, 12.375, 10.336], [1.931, 1.776, 12.704], [3.167, 3.984, 12.668], [4.438, 6.169, 12.676], [5.677, 8.351, 12.607], [6.954, 10.518, 12.649], [3.161, 12.688, 12.612], [4.503, 1.757, 11.847], [0.726, 3.937, 11.863], [1.986, 6.119, 11.849], [3.238, 8.301, 11.857], [4.502, 10.476, 11.846], [5.755, 12.653, 11.851], [0.62, 1.08, 12.672], [1.895, 3.265, 12.666], [3.131, 5.47, 12.689], [4.415, 7.631, 12.596], [5.653, 9.803, 12.642], [6.93, 11.968, 12.596], [3.07, 1.13, 11.842], [4.33, 3.312, 11.856], [5.586, 5.492, 11.843], [1.817, 7.67, 11.846], [3.071, 9.847, 11.84], [4.334, 12.023, 11.85], [5.079, 3.646, 14.811], [7.591, 3.657, 14.65], [7.608, 6.212, 14.687], [7.644, 8.868, 14.816], [7.516, 11.48, 14.589], [7.604, 14.11, 14.689], [5.072, 6.25, 14.686], [5.145, 8.889, 14.597], [10.045, 11.517, 14.818], [10.102, 14.175, 14.68], [3.818, 2.328, 16.448], [6.347, 2.35, 16.473], [6.339, 4.97, 16.448], [6.347, 7.545, 16.431], [6.333, 10.191, 16.455], [6.321, 12.829, 16.43], [8.844, 4.948, 16.473], [8.884, 7.57, 16.452], [8.85, 10.186, 16.438], [8.817, 12.807, 16.456], [5.077, 3.651, 18.224], [7.593, 3.651, 18.224], [7.593, 6.266, 18.224], [7.593, 8.88, 18.224], [7.593, 11.495, 18.224], [7.593, 14.11, 18.224], [5.077, 6.266, 18.224], [5.077, 8.88, 18.224], [10.109, 11.495, 18.224], [10.109, 14.11, 18.224], [3.819, 2.344, 20.004], [6.335, 2.344, 20.004], [6.335, 4.958, 20.004], [6.335, 7.573, 20.004], [6.335, 10.188, 20.004], [6.335, 12.802, 20.004], [8.851, 4.958, 20.004], [8.851, 7.573, 20.004], [8.851, 10.188, 20.004], [8.851, 12.802, 20.004]]}, "structure_relaxed_by_DFT": {"cell_angstrom": [[5.032, 0.0, 0.0], [2.516, 13.073, 0.0], [0.0, 0.0, 25.505]], "elements": ["C", "C", "C", "C", "C", "C", "C", "C", "C", "C", "C", "C", "C", "C", "C", "C", "C", "C", "C", "C", "C", "C", "C", "C", "C", "C", "C", "C", "C", "C", "C", "C", "C", "C", "C", "C", "C", "C", "C", "C", "C", "C", "C", "C", "C", "C", "C", "C", "C", "C", "C", "C", "C", "C", "C", "C", "C", "C", "C", "C", "C", "C", "C", "C", "C", "C", "C", "C", "C", "C", "C", "C", "C", "C", "C", "C", "C", "C", "C", "C", "C", "C", "C", "C", "C", "C", "C", "C", "C", "C", "C", "C", "C", "C", "C", "C", "Cu", "Cu", "Cu", "Cu", "Cu", "Cu", "Cu", "Cu", "Cu", "Cu", "Cu", "Cu", "Cu", "Cu", "Cu", "Cu", "Cu", "Cu", "Cu", "Cu", "Cu", "Cu", "Cu", "Cu", "Cu", "Cu", "Cu", "Cu", "Cu", "Cu", "Cu", "Cu", "Cu", "Cu", "Cu", "Cu", "Cu", "Cu", "Cu", "Cu"], "positions_angstrom": [[3.088, 1.123, 5.502], [4.346, 3.302, 5.502], [5.604, 5.48, 5.502], [1.83, 7.659, 5.502], [3.088, 9.838, 5.502], [4.346, 12.017, 5.502], [0.668, 1.068, 6.195], [1.926, 3.247, 6.195], [3.184, 5.425, 6.195], [4.442, 7.604, 6.195], [5.7, 9.783, 6.195], [6.958, 11.962, 6.195], [1.863, 0.378, 5.5], [3.121, 2.557, 5.5], [4.379, 4.736, 5.5], [5.637, 6.915, 5.5], [1.863, 9.094, 5.5], [3.121, 11.272, 5.5], [4.274, 0.439, 6.2], [5.532, 2.618, 6.2], [1.758, 4.796, 6.2], [3.016, 6.975, 6.2], [4.274, 9.154, 6.2], [5.532, 11.333, 6.2], [1.195, 0.762, 7.734], [2.453, 2.941, 7.734], [3.711, 5.12, 7.734], [4.969, 7.299, 7.734], [6.227, 9.478, 7.734], [2.453, 11.657, 7.734], [3.811, 0.705, 7.754], [5.069, 2.884, 7.754], [1.295, 5.063, 7.754], [2.553, 7.242, 7.754], [3.811, 9.421, 7.754], [5.069, 11.6, 7.754], [0.0, 0.0, 8.259], [1.258, 2.179, 8.259], [2.516, 4.358, 8.259], [3.774, 6.537, 8.259], [5.032, 8.715, 8.259], [6.29, 10.894, 8.259], [2.516, 0.0, 8.259], [3.774, 2.179, 8.259], [5.032, 4.358, 8.259], [1.258, 6.537, 8.259], [2.516, 8.715, 8.259], [3.774, 10.894, 8.259], [-0.002, 0.004, 9.907], [1.257, 2.181, 9.909], [2.516, 4.359, 9.91], [3.776, 6.537, 9.906], [5.033, 8.718, 9.903], [6.289, 10.896, 9.903], [2.509, 0.006, 9.738], [3.767, 2.185, 9.74], [5.028, 4.361, 9.742], [1.254, 6.54, 9.738], [2.512, 8.719, 9.736], [3.768, 10.9, 9.735], [2.569, 1.423, 10.317], [3.829, 3.604, 10.322], [5.09, 5.778, 10.318], [6.348, 7.959, 10.312], [2.572, 10.136, 10.311], [3.828, 12.318, 10.313], [4.983, 1.484, 10.343], [1.212, 3.659, 10.348], [2.471, 5.839, 10.342], [3.728, 8.017, 10.337], [4.984, 10.199, 10.335], [6.24, 12.376, 10.338], [1.938, 1.772, 12.703], [3.18, 3.979, 12.677], [4.456, 6.166, 12.676], [5.691, 8.353, 12.595], [6.965, 10.513, 12.639], [3.163, 12.683, 12.622], [4.513, 1.753, 11.842], [0.742, 3.933, 11.855], [2.004, 6.114, 11.839], [3.257, 8.295, 11.842], [4.513, 10.471, 11.832], [5.763, 12.649, 11.844], [0.621, 1.081, 12.68], [1.897, 3.269, 12.685], [3.138, 5.475, 12.705], [4.43, 7.633, 12.619], [5.659, 9.805, 12.642], [6.934, 11.964, 12.6], [3.072, 1.13, 11.834], [4.334, 3.312, 11.849], [5.595, 5.491, 11.834], [1.828, 7.668, 11.836], [3.079, 9.846, 11.826], [4.334, 12.022, 11.836], [5.071, 3.649, 14.732], [7.584, 3.645, 14.622], [7.602, 6.21, 14.635], [7.603, 8.878, 14.742], [7.57, 11.502, 14.546], [7.587, 14.133, 14.663], [5.06, 6.241, 14.658], [5.094, 8.874, 14.55], [10.091, 11.498, 14.744], [10.079, 14.15, 14.642], [3.809, 2.338, 16.376], [6.331, 2.355, 16.421], [6.33, 4.961, 16.378], [6.332, 7.55, 16.36], [6.332, 10.187, 16.399], [6.328, 12.821, 16.366], [8.841, 4.943, 16.417], [8.855, 7.575, 16.385], [8.846, 10.187, 16.352], [8.836, 12.796, 16.385], [5.073, 3.65, 18.134], [7.589, 3.65, 18.134], [7.589, 6.264, 18.134], [7.589, 8.879, 18.134], [7.589, 11.494, 18.134], [7.589, 14.108, 18.134], [5.073, 6.264, 18.134], [5.073, 8.879, 18.134], [10.105, 11.494, 18.134], [10.105, 14.108, 18.134], [3.815, 2.342, 19.914], [6.331, 2.342, 19.914], [6.331, 4.957, 19.914], [6.331, 7.572, 19.914], [6.331, 10.186, 19.914], [6.331, 12.801, 19.914], [8.847, 4.957, 19.914], [8.847, 7.572, 19.914], [8.847, 10.186, 19.914], [8.847, 12.801, 19.914]]}, "notes_on_the_results": {"warnings": ["The film lies on a thinner slab than the surface energy is for, and wasn't tried on a thicker one."]}, "run_times": ["search of a film's placings with PET-MAD (136 atoms): 48 s on 16 vCPUs (AMD EPYC).", "r²SCAN+rVV10 relaxation of a slab, 5 runs (40 to 136 atoms): 71 to 175 s each on 16 vCPUs (Intel Xeon).", "r²SCAN+rVV10 levels of a slab (136 atoms): 98 s on 16 vCPUs (Intel Xeon)."]}